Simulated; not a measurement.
{"formula": "Ba2RhBiN", "space_group": "P4/mmm", "property": "Bader charges", "method": {"name": "r²SCAN+rVV10, with Bader's analysis of the density", "program": "our DFT code", "known_error": "In our tests on over 100 crystals, our DFT code's and VASP's mean charges of an element differed by 0.01 e in the median, and by about 0.3 e at most, in perchlorates, where our DFT code's match a calculation with all the electrons."}, "notes": ["A Bader charge is not an oxidation state: in a salt it's usually smaller, and in an alloy it also counts how the atoms share the space.", "Our own script averages the atoms' charges, and gives any maximum of the density on a bond between two like atoms of a non-metal or metalloid to those atoms.", "Electrons between the atoms, as in an electride, count as an atom's unless the density has a maximum there.", "The values leave out spin–orbit coupling."], "structure": {"cell": {"a": 6.082, "c": 3.732}, "sites": [["Ba", "2e", 0, 0.5, 0.5], ["Rh", "1a", 0, 0, 0], ["Bi", "1c", 0.5, 0.5, 0], ["N", "1b", 0, 0, 0.5]], "relaxed_in": "r²SCAN+rVV10", "starting_structure": "a calculated one from the Alexandria database"}, "values": {"mean_charges_e": {"Ba": 1.28, "Rh": -0.11, "Bi": -1.22, "N": -1.22}, "mean_basin_volumes_Å3": {"Ba": 27.0, "Rh": 26.3, "Bi": 43.4, "N": 14.3}}, "ground_state": {"method": "r²SCAN+rVV10", "program": "our DFT code", "energy_above_hull_meV_per_atom": 77, "magnetic_order": "none"}, "run_times": {"this_property": ["Our DFT code, r²SCAN+rVV10 single point with Bader charges (5 atoms, 576 k-points): 16 s on 4 vCPUs (AMD EPYC)."]}}